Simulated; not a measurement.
{"formula": "AgCd2GaSe4", "space_group": "Pmn2_1", "property": "large polarons", "method": {"name": "r²SCAN+rVV10, by Fröhlich's model and Feynman's solution of it, from the band masses, the Born charges and the vibrations at Γ, with the response to a field in r²SCAN", "program": "dft", "known_error": "In our tests on six simple semiconductors and halides, the electrons' coupling lay within 20% of the value that follows from measurements in five (listed by Devreese, arXiv:cond-mat/0004497) and was half of it in CuCl (whose measured phonon we took from memory), and holes, edges of d or f bands and compounds of Pb, Bi or Po weren't tested."}, "notes": ["Spin–orbit coupling is left out. Where an edge is made of the levels of Se, other than s levels, it can change that carrier's mass severalfold, and the other values change with the mass.", "Masses are in electron masses, at the polar phonons' energy from each band edge, and α is the Fröhlich coupling. The model leaves out short-range forces, which can trap a carrier whatever its α.", "The remaining notes are on the crystal's structure and ground state.", "r²SCAN+rVV10 puts Cu's and Ag's filled d levels too high, so such a compound's gap is typically 0.6 to 1.1 eV too narrow, and can close."], "caution": "Some of these results are doubtful; see the notes after them.", "values": {"electron_frohlich_coupling": 0.326, "electron_polaron_binding_meV": 8.2, "electron_polaron_mass_m_e": 0.11, "hole_frohlich_coupling": 0.875, "hole_polaron_binding_meV": 22, "hole_polaron_mass_m_e": 0.71, "mean_longitudinal_polar_phonon_meV": 25}, "structure": {"cell": {"a": 8.481, "b": 7.217, "c": 6.912}, "sites": [["Ag", "2a", 0, 0.1579, 0], ["Cd", "4b", 0.2466, 0.3252, 0.495], ["Ga", "2a", 0, 0.8228, 0.4997], ["Se", "2a", 0, 0.1367, 0.6183], ["Se", "2a", 0, 0.822, 0.1513], ["Se", "4b", 0.2369, 0.6744, 0.6128]], "relaxed_in": "r²SCAN+rVV10", "starting_structure": "a calculated one from the Open Quantum Materials Database"}, "ground_state": {"method": "r²SCAN+rVV10", "program": "dft", "energy_above_hull_meV_per_atom": 2, "magnetic_order": "none"}, "notes_on_the_results": {"notes": ["ε∞ is 6.86 and ε₀ is 9.84, and 1/ε∞ − 1/ε₀, as a mean over directions, is 0.0442. The longitudinal polar modes that screen most lie between 16 and 32 meV.", "Electrons, at Γ: the conductivity mass is 0.10, and α uses ⟨√m⟩² = 0.098. Summed over the polar modes, α is 0.33, and with a mean phonon of 25 meV the length √(ħ/2mω) is 39.2 Å. The polaron is bound by 8.2 meV, and its mass is 0.11.", "Holes, at Γ: the conductivity mass is 0.55, and α uses ⟨√m⟩² = 0.70. Summed over the polar modes, α is 0.87, and with a mean phonon of 25 meV the length √(ħ/2mω) is 14.7 Å. The polaron is bound by 22.2 meV, and its mass is 0.71. With the band's anisotropy, the coupling adds to the polaron's mass, to first order, as α = 1.40 would in a round band. By direction and band, the masses run from about 0.098 to 2.3 or more, so one mass stands for them only roughly.", "Each band within 0.12 eV of an edge is calculated out to 0.4 Å⁻¹ from it, and interpolated smoothly between the calculated directions. The conductivity mass is from the carriers' mean squared speed in those bands, by Boltzmann's weights. Their kT is set to two fifths of the phonons' energy, so that a parabolic band's current would be carried at that energy.", "For the coupling and the range of masses, a band is taken as a parabola in each direction, which understates α and the polaron's mass where it flattens further out. Where it doesn't reach the phonons' energy, the parabola is fitted where it comes nearest to that, and is rough. In the coupling, a split-off band counts by its Boltzmann factor at 300 K, or is left out if it's over 0.04 eV away and flat in some direction. A polaron's mass is the conductivity mass times the factor that Feynman's whole solution gives for the ellipsoid that best fits its band.", "With so narrow a calculated gap, ε∞ and a light band's mass can be far off, and the polarons' values with them."]}, "run_times": {"this_property": ["r²SCAN+rVV10 finite-difference Γ-point phonons with their ground state (16 atoms, 72 k-points): 8.9 min on 16 vCPUs (Intel Xeon).", "r²SCAN DFPT permittivity and Born charges with their ground state (16 atoms, 72 k-points, further k-points of its own for the field's response): 3.8 min on 16 vCPUs (Intel Xeon).", "r²SCAN+rVV10 single point with band energies (16 atoms, 72 k-points, bands at 56 k-points): 43 s on 16 vCPUs (Intel Xeon).", "Together these used 3.6 vCPU-hours."]}}